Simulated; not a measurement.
{"material": "amorphous Sb₂₀Ge₁₉S₄₅Te₁₆", "family": "infrared chalcogenide glasses", "design": {"base": "S", "second": "Te", "second_percent": 16, "third": "Sb", "third_percent": 20, "fourth": "Ge", "fourth_percent": 19}, "nominal_atomic_percent": {"Ge": 19.0, "S": 45.0, "Sb": 20.0, "Te": 16.0}, "method": "One cell of this glass, which learned potentials quenched from the melt and DFT then relaxed. One cell's values scatter about the glass's. The melts were cooled under a load, which was chosen to bring six trial glasses near their measured densities. So fast a quench leaves more disorder than a real glass has, and the composition may really crystallise or unmix. VASP then calculated the cells in r²SCAN+rVV10 at one k-point, without spin. A cell counts as relaxed if no force is over 0.15 eV/Å. A learned potential proposes how the ions follow a strain or a field, and directions in which it slides are pinned. That can leave one cell's modulus a fifth too high. The moduli are Voigt's averages, an upper bound. Neighbours are counted within 0.4 Å of the sum of their covalent radii but not across four-membered rings, and their means are over the atoms. The mean bond length averages each kind of bond's median. The formation energy is from the elements' crystals and molecules, whose runs had their own cutoff and k-meshes, with no correction. The electrons' responses are plain r²SCAN's. The spectrum is of independent electrons on a finer mesh, with the empty bands raised by HSE06's shift. Tauc's line is fitted where α is 100,000 to 400,000 per cm. The index is at 1550 nm, from that spectrum alone. The index leaves out the defects' absorption, below the Tauc gap or under 0.25 eV in r²SCAN. A nearly gapless cell's index can be a fifth from the others'.", "check_against_measurements": {"summary": "Against measurements on chalcogenide films and glasses, this method's mean error, and its root-mean-square error in a change, were: density 3% low and 4% (32 cases, and 1 with no value); Young's modulus 14% low and 20% (32 cases); index 7% high and 11% (18 cases); dielectric constant κ 4% high and 24% (8 cases, and 2 with no value); Tauc gap 22% low and 29% (27 cases). Over amorphous materials of all sorts, they were 1% high and 2% for 50 bond lengths, and 1% high and 13% for 53 coordination numbers. Between like materials the Tauc gap did no better than predicting no change. There were too few cases to judge dielectric constant κ. No formation energy or thermal conductivity was compared.", "properties": {"density": {"bar": "met", "least_change_taken_as_resolved": "10%"}, "Young's modulus": {"bar": "missed, with an error in a change of 20%, against a bar of 13% and 44% for predicting no change", "least_change_taken_as_resolved": "22%"}, "refractive index": {"bar": "missed, with an error in a change of 11%, against a bar of 3.5% and 22% for predicting no change", "least_change_taken_as_resolved": "13%"}, "mean bond length": {"bar": "missed, with an error in a change of 2.7% among films, against a bar of 2% and 22% for predicting no change", "least_change_taken_as_resolved": "4%"}, "mean coordination number": {"bar": "missed, with an error in a change of 13% (15% among films), against a bar of 10% and 69% for predicting no change", "least_change_taken_as_resolved": "17%"}}, "failed": {"Tauc gap, between like materials": "an error in a change of 29%, against a bar of 9% and 24% for predicting no change"}}, "atoms_in_the_cell": {"Ge": 19, "S": 45, "Sb": 20, "Te": 16}, "density_g_per_cm3": 4.129, "youngs_modulus_gpa": 19.481, "mean_coordination": 2.6, "mean_bond_length_angstrom": 2.476, "formation_energy_ev_per_atom": -0.161, "static_dielectric_constant": 14.29, "refractive_index": 2.911, "tauc_gap_ev": 1.341, "bulk_modulus_gpa": 14.839, "shear_modulus_gpa": 7.603, "electronic_dielectric_constant": 8.208, "hse06_gap_between_levels_at_gamma_ev": 1.056, "failures": [], "structure_from_the_learned_potential": {"cubic_cell_side_angstrom": 14.189, "positions_angstrom": {"Ge": [[12.744, 13.295, 10.435], [7.54, 9.044, 12.758], [2.297, 6.706, 9.598], [3.429, 2.783, 12.379], [10.599, 10.12, 5.73], [2.671, 6.851, 5.195], [5.088, 11.377, 12.435], [9.707, 10.558, 0.733], [10.284, 4.735, 2.836], [9.965, 4.363, 8.17], [13.281, 8.201, 10.664], [2.64, 10.756, 0.749], [11.397, 10.538, 9.131], [2.29, 11.554, 3.604], [7.336, 8.937, 5.78], [0.967, 0.864, 3.783], [11.72, 8.241, 3.045], [12.744, 12.361, 4.188], [5.921, 0.326, 10.573]], "S": [[2.766, 13.671, 4.184], [8.818, 9.855, 4.415], [13.359, 10.731, 8.078], [3.214, 12.233, 13.377], [10.956, 5.499, 6.558], [10.601, 11.656, 13.216], [3.196, 6.442, 3.073], [1.318, 8.123, 7.875], [13.453, 7.434, 1.902], [4.046, 10.708, 2.498], [5.687, 8.363, 4.379], [9.038, 8.545, 0.133], [1.754, 4.596, 8.746], [14.039, 11.873, 11.488], [12.339, 3.9, 3.138], [1.407, 10.37, 5.24], [10.078, 9.37, 7.771], [13.467, 0.223, 5.097], [7.167, 7.1, 11.814], [6.771, 13.136, 8.934], [9.13, 5.519, 9.862], [1.94, 1.468, 11.346], [12.31, 8.776, 5.115], [11.325, 9.225, 10.915], [11.346, 10.31, 2.23], [10.75, 12.601, 9.645], [7.73, 1.184, 1.941], [6.729, 10.37, 7.33], [7.881, 6.891, 6.525], [0.86, 11.554, 1.868], [8.183, 10.427, 11.146], [9.898, 6.927, 3.023], [4.381, 1.812, 14.154], [11.131, 12.264, 5.834], [9.55, 4.025, 0.849], [13.802, 0.269, 8.796], [2.079, 8.789, 14.083], [12.922, 4.413, 13.7], [13.603, 7.24, 12.644], [5.743, 9.79, 13.868], [8.847, 3.79, 4.213], [8.022, 11.784, 1.507], [6.412, 13.179, 12.415], [0.531, 6.261, 5.178], [12.905, 6.464, 9.328]], "Sb": [[9.741, 3.681, 11.402], [6.498, 6.042, 4.678], [10.739, 5.523, 13.449], [4.664, 6.371, 12.533], [14.051, 4.501, 10.29], [3.188, 9.098, 6.564], [6.992, 8.953, 9.507], [1.086, 5.034, 3.064], [9.985, 1.898, 5.329], [1.457, 13.121, 8.004], [5.687, 0.121, 2.805], [12.366, 3.508, 6.121], [0.827, 10.041, 9.74], [8.88, 13.823, 0.465], [12.278, 2.519, 0.939], [12.611, 12.88, 14.117], [3.149, 13.777, 10.325], [5.143, 12.831, 7.143], [13.81, 9.082, 0.058], [3.853, 3.75, 1.458]], "Te": [[4.318, 4.99, 6.377], [5.169, 2.699, 3.745], [5.894, 5.545, 0.694], [4.77, 6.714, 8.514], [4.455, 10.1, 10.22], [8.32, 2.491, 7.506], [7.306, 2.835, 12.655], [11.979, 2.825, 8.941], [2.072, 4.842, 13.017], [7.007, 13.724, 5.236], [5.44, 3.922, 10.934], [1.568, 3.022, 5.043], [11.204, 13.919, 2.231], [12.032, 0.816, 12.316], [0.699, 1.331, 1.202], [3.465, 1.031, 7.809]]}}, "structure_relaxed_by_dft": {"cubic_cell_side_angstrom": 14.319, "positions_angstrom": {"Ge": [[12.626, 13.667, 10.457], [7.61, 9.151, 12.78], [2.288, 6.796, 9.624], [3.499, 2.858, 12.42], [10.718, 10.158, 5.764], [2.762, 6.944, 5.244], [5.055, 11.388, 12.531], [9.824, 10.711, 0.601], [10.28, 4.945, 3.047], [10.221, 4.35, 8.448], [13.361, 8.323, 10.765], [2.561, 10.72, 0.717], [11.466, 10.635, 9.178], [2.275, 11.587, 3.579], [7.432, 9.087, 5.835], [1.075, 0.801, 3.791], [11.649, 8.33, 2.952], [12.994, 12.335, 4.273], [5.827, 0.259, 10.697]], "S": [[2.848, 13.682, 4.176], [8.893, 10.061, 4.471], [13.483, 10.73, 8.178], [3.098, 12.144, 13.403], [11.027, 5.597, 6.809], [10.744, 11.87, 13.254], [3.271, 6.374, 3.131], [1.387, 8.286, 7.916], [13.376, 7.428, 1.852], [3.998, 10.689, 2.446], [5.762, 8.562, 4.425], [9.225, 8.7, 14.243], [1.721, 4.68, 8.775], [14.028, 12.133, 11.476], [12.369, 4.616, 3.663], [1.398, 10.376, 5.222], [10.271, 9.325, 7.786], [13.661, 0.13, 5.028], [7.272, 7.177, 11.883], [6.666, 13.236, 9.002], [9.354, 5.468, 10.167], [1.983, 1.596, 11.352], [12.339, 8.77, 5.018], [11.391, 9.329, 10.991], [11.402, 10.428, 2.176], [10.708, 12.64, 9.556], [7.931, 1.174, 2.048], [6.961, 10.55, 7.43], [7.967, 7.019, 6.513], [0.808, 11.566, 1.865], [8.191, 10.553, 11.156], [9.749, 7.114, 2.842], [4.424, 1.824, 14.181], [11.371, 12.274, 5.904], [9.784, 3.949, 1.091], [13.856, 0.183, 8.585], [1.968, 8.73, 14.235], [13.166, 4.445, 14.157], [13.644, 7.217, 12.694], [5.833, 9.857, 13.976], [8.815, 3.987, 4.41], [8.118, 11.915, 1.368], [6.311, 13.22, 12.541], [0.61, 6.365, 5.265], [13.103, 6.711, 9.244]], "Sb": [[9.967, 3.62, 11.715], [6.533, 6.212, 4.684], [10.964, 5.461, 13.837], [4.819, 6.429, 12.707], [14.133, 4.742, 10.324], [3.21, 9.235, 6.594], [7.016, 9.065, 9.527], [1.096, 5.069, 3.2], [10.028, 2.039, 5.375], [1.365, 13.15, 8.013], [5.862, 0.06, 2.744], [12.416, 3.688, 6.085], [0.724, 10.304, 10.009], [9.118, 13.992, 0.508], [12.53, 2.422, 1.167], [12.79, 12.991, 14.205], [3.099, 14.006, 10.313], [5.113, 12.905, 7.146], [13.821, 9.048, 0.025], [3.869, 3.728, 1.381]], "Te": [[4.384, 5.078, 6.445], [5.084, 2.562, 3.677], [6.005, 5.511, 0.714], [4.834, 6.698, 8.643], [4.447, 10.107, 10.313], [8.603, 2.416, 7.73], [7.44, 2.846, 12.888], [12.265, 2.861, 9.131], [2.18, 4.923, 13.067], [7.003, 13.854, 5.303], [5.658, 3.959, 11.111], [1.523, 2.991, 5.126], [11.403, 13.885, 2.27], [12.228, 1.132, 12.915], [0.857, 1.207, 1.236], [3.425, 0.951, 7.748]]}}, "run_times": ["melt and quench on a learned NEP in LAMMPS, and an anneal on PET-MAD-S 1.6, 6 runs (100 atoms): 692 to 1,463 s each on 4 vCPUs (AMD EPYC, Intel Xeon).", "r²SCAN+rVV10 relaxation in VASP, 6 runs (100 atoms): 647 to 1,716 s each on 16 vCPUs (AMD EPYC, Intel Xeon).", "r²SCAN response to a field in VASP, 4 runs (100 atoms): 1,034 to 3,079 s each on 16 vCPUs (AMD EPYC, Intel Xeon).", "r²SCAN+rVV10 force constants in VASP, 3 runs (100 atoms): 581 to 1,011 s each on 16 vCPUs (AMD EPYC, Intel Xeon).", "r²SCAN+rVV10 elastic constants in VASP, 5 runs (100 atoms): 947 to 1,318 s each on 16 vCPUs (AMD EPYC, Intel Xeon).", "HSE06 levels in VASP, 4 runs (100 atoms): 208 to 229 s each on 16 vCPUs (AMD EPYC).", "r²SCAN optical spectrum in VASP, 4 runs (100 atoms): 644 to 836 s each on 16 vCPUs (AMD EPYC, Intel Xeon).", "r²SCAN+rVV10 force constants in VASP, with no result: 266 s on 16 vCPUs (Intel Xeon).", "r²SCAN+rVV10 elastic constants in VASP, with no result: 1,709 s on 16 vCPUs (AMD EPYC)."]}